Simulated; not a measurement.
{"film": "amorphous Ga–Zn oxide (Ga:Zn = 5:1)", "defect": "one Cl in place of an O", "method": "Plane-wave PAW DFT in our DFT code, at the one k-point (¼, ¼, ¼) and at the film's own fixed lattice. r²SCAN found the structures, with the middle of a smooth cutoff at 330 eV in the searches and then at 540 eV. HSE06, DD-PBE0 and HISS are single points at those structures, at 510 eV. DD-PBE0 has 1/ε∞ = 0.309 of exact exchange, by the film's calculated ε∞, and HISS is a double range-separated hybrid. An even number of electrons was relaxed without spin, and then tested for a lower magnetic state in r²SCAN, but not in the hybrids. \"HSE06, relaxed\" is no single point, but has each structure converged again in HSE06. At each charge DFT relaxed starting structures about the site. Where a first round of those gave a form of the wanted sort, with an even number of electrons, a learned potential proposed more. The lowest form of that sort was taken, which needn't be the lowest in the cell. Where hops were searched, it then settled, step by step, into any lower minimum that it reaches with its charge kept, either over less than 0.2 eV or, if that minimum is no hop away, by a way no higher than its lowest hop. The film wasn't annealed about it. At +1 it's the ion Cl⁻ at the chosen O's site, or within 2.5 Å of it. At −1, r²SCAN searched for a form that traps two further electrons on metals, of which one lies within 4.2 Å of that site or of the ion. Where there is none, or the level (+1/−1) lies over the conduction edge, it's a shallow donor as far as this search shows, and any such trap is at most metastable. Its starts had the ion at or beside its site, so that form and level are for an ion that has had no time to diffuse away. Parting into a neutral vacancy and a distant ion is often lower, and is estimated apart, where both were calculated. That adds the vacancy's formation energy to that of the added ion that is its cell's lowest in r²SCAN, with no interaction or barrier. Charge 0 wasn't searched, since all three traps of one electron that we tested gave it to the band in a larger cell. A formation energy has the Fermi level at the same method's conduction edge, counts Cl from ½Cl₂ and O from ½O₂ at rest, and has Kumagai and Oba's correction for a charge's images. A level (q/q′) is the Fermi level at which those charges' lowest forms tie. Unless they say otherwise, levels are counted from the same method's conduction edge in the perfect cell, with its atoms at rest, so a positive one is in the band. The valence edge is that cell's highest filled level, and a level under it means that the holes would rather be in the band. Two charges' forms may lie at different places, and what is calculated from both then includes the energy of that move. A site that has no such form, as one that traps nothing, has no value. Two sites that lead to one form count once. Each quantity is over the sites that have it in all the methods shown, if there are at least four, and a method that lacks over a fifth of its sites isn't shown. Any groups are by the metals about the defect's anion, or for a level or a filling about the O that was taken out.", "film's_making": "The film is modelled by 8 cubic, periodic and stoichiometric cells of 174 atoms, with no surface and no hydrogen of their own. A learned potential cooled each from a melt, at 10 K/ps from 1,900 to 700 K, at no pressure. r²SCAN relaxed the cells to zero pressure, though a cube keeps a shear stress of about 1 GPa, and aged them: it put a vacancy (neutral, and +2) or a proton at each O, or a hydride beside each metal atom, relaxed, undid that and relaxed again, and kept any form that was over 0.04 eV lower with no O–O or metal–metal bond. A wider search can still find lower ones. A sputtered or ALD film isn't made so, and its structure may differ.", "known_errors": {"levels": "At 30 sites of ten such defects in three compositions, r²SCAN's search was repeated with up to twice the starts and other random shakes. Of their 55 forms, 51 kept their energy within 0.05 eV. The other four differed by 0.3 to 0.5 eV (20 to 35% of r²SCAN's mean gap), two each way, so a search can miss a lower form. The two that fell were among the five traps beside F or Cl, so the level (+1/−1) may well be too high, there by 0.15 eV. In cells four times as large, relaxed again in r²SCAN at the lower cutoff and with no new search, 55 formation energies moved by 0.13 eV, and 39 levels by 0.12 (root mean squares; both about 9% of that gap). Those of charged added O, of two holes and of two trapped electrons moved by up to 0.5. At the same structures, 16 r²SCAN levels differed in VASP by 0.04 eV, and 47 formation energies by 0.08 (root mean squares; 3 and 6% of that gap). At 15 sites this defect's formation energy at +1 was higher there, by 0.13 eV (9%) on average, for a reason that we haven't traced. From each method's conduction edge, 27 two-electron levels of added O, and of N, F or Cl in an O's place, lay on average 0.60 eV higher in r²SCAN than in the RPA with G₀W₀'s edge, and 0.42 higher in HSE06 (20 and 14% of G₀W₀'s gap). DD-PBE0's and HISS's differed from the RPA's by 2 and 4% of it (root mean squares)."}, "lab_check": {"levels": "No energy or level of this defect in an amorphous film was compared with a measurement, so those and their trends with composition are unchecked. In crystals, the enthalpies of making ZnCl₂, GaCl₃ and InCl₃ from their metals' oxides and Cl₂, with O₂ given off, were compared with measured ones, at 298 K and with r²SCAN's harmonic modes. HSE06's were 0.06 eV off for each Cl (a root mean square; 25% of these small enthalpies), within our bar of 0.2 eV, r²SCAN's 28%, DD-PBE0's 24% and HISS's 9%. HSE06's changes between metals were off by 12% of the measured changes, within our bar of 50%. None has dispersion, which would lower these open crystals, so errors may cancel there. HSE06's gap of amorphous InGaZnO₄ is 21% under measured ones, and DD-PBE0's and HISS's are 8 to 9% over."}, "density_g/cm³": 5.2, "sites": "8 in 8 cells, each an O that was chosen at random, apart from its cell's others", "of_which_are_in_a_lower_form_of_their_cell,_to_which_the_defect_led,_and_needn't_be_typical": 1, "of_which_had_their_hops_searched,_and_so_could_settle_lower": 8, "mean_gap_eV": {"r²SCAN": 2.22, "HSE06": 3.43, "DD-PBE0": 4.74, "HISS": 4.41, "HSE06, relaxed": 3.46}, "sites_with_a_form_from_r²SCAN's_search,_by_charge": {"+1": 8, "−1": 8}, "sites_with_both_even_charges,_by_the_stablest_at_the_conduction_edge": {"r²SCAN": {"+1": 6, "−1": 2}, "HSE06": {"+1": 5, "−1": 3}, "DD-PBE0": {"−1": 8}, "HISS": {"−1": 7, "+1": 1}, "HSE06, relaxed": {"+1": 4, "−1": 4}}, "the level (+1/−1) from the conduction edge, in eV": {"sites": 8, "mean": {"r²SCAN": 0.22, "HSE06": -0.01, "DD-PBE0": -0.52, "HISS": -0.31, "HSE06, relaxed": -0.04}, "standard_deviation": {"r²SCAN": 0.34, "HSE06": 0.36, "DD-PBE0": 0.37, "HISS": 0.38, "HSE06, relaxed": 0.36}, "least": {"r²SCAN": -0.45, "HSE06": -0.71, "DD-PBE0": -1.22, "HISS": -1.03, "HSE06, relaxed": -0.73}, "most": {"r²SCAN": 0.65, "HSE06": 0.43, "DD-PBE0": -0.07, "HISS": 0.14, "HSE06, relaxed": 0.41}}, "the formation energy at charge +1, in eV": {"sites": 8, "mean": {"r²SCAN": 2.84, "HSE06": 3.21, "DD-PBE0": 3.73, "HISS": 3.7, "HSE06, relaxed": 3.23}, "standard_deviation": {"r²SCAN": 0.55, "HSE06": 0.58, "DD-PBE0": 0.61, "HISS": 0.64, "HSE06, relaxed": 0.58}, "least": {"r²SCAN": 1.81, "HSE06": 2.14, "DD-PBE0": 2.61, "HISS": 2.54, "HSE06, relaxed": 2.16}, "most": {"r²SCAN": 3.47, "HSE06": 3.85, "DD-PBE0": 4.4, "HISS": 4.41, "HSE06, relaxed": 3.87}}, "the formation energy at charge −1, in eV": {"sites": 8, "mean": {"r²SCAN": 3.28, "HSE06": 3.19, "DD-PBE0": 2.7, "HISS": 3.08, "HSE06, relaxed": 3.16}, "standard_deviation": {"r²SCAN": 0.81, "HSE06": 0.8, "DD-PBE0": 0.8, "HISS": 0.81, "HSE06, relaxed": 0.81}, "least": {"r²SCAN": 2.04, "HSE06": 2.0, "DD-PBE0": 1.54, "HISS": 1.82, "HSE06, relaxed": 1.96}, "most": {"r²SCAN": 4.32, "HSE06": 4.26, "DD-PBE0": 3.79, "HISS": 4.23, "HSE06, relaxed": 4.22}}, "the Fermi level at which the ion at charge +1 would take two electrons and part into a neutral vacancy and a distant ion, from the conduction edge, in eV": {"sites": 7, "mean": {"r²SCAN": -0.13, "HSE06": -0.38, "DD-PBE0": -0.93, "HISS": -0.77, "HSE06, relaxed": -0.41}, "standard_deviation": {"r²SCAN": 0.34, "HSE06": 0.34, "DD-PBE0": 0.33, "HISS": 0.31, "HSE06, relaxed": 0.34}, "least": {"r²SCAN": -0.59, "HSE06": -0.83, "DD-PBE0": -1.33, "HISS": -1.08, "HSE06, relaxed": -0.86}, "most": {"r²SCAN": 0.4, "HSE06": 0.16, "DD-PBE0": -0.37, "HISS": -0.22, "HSE06, relaxed": 0.14}}, "the energy of filling the same site's vacancy from ½Cl₂, from charge 0 to +1, with electrons at the conduction edge, in eV": {"sites": 7, "mean": {"r²SCAN": -0.97, "HSE06": -0.38, "DD-PBE0": 0.07, "HISS": -0.17, "HSE06, relaxed": -0.35}, "standard_deviation": {"r²SCAN": 0.65, "HSE06": 0.67, "DD-PBE0": 0.68, "HISS": 0.7, "HSE06, relaxed": 0.67}, "least": {"r²SCAN": -1.97, "HSE06": -1.44, "DD-PBE0": -1.02, "HISS": -1.29, "HSE06, relaxed": -1.41}, "most": {"r²SCAN": -0.2, "HSE06": 0.4, "DD-PBE0": 0.86, "HISS": 0.71, "HSE06, relaxed": 0.42}}, "the energy of filling the same site's vacancy from ½Cl₂, from charge +2 to +1, with electrons at the conduction edge, in eV": {"sites": 6, "mean": {"r²SCAN": -1.72, "HSE06": -1.66, "DD-PBE0": -2.29, "HISS": -2.21, "HSE06, relaxed": -1.69}, "standard_deviation": {"r²SCAN": 0.66, "HSE06": 0.71, "DD-PBE0": 0.76, "HISS": 0.82, "HSE06, relaxed": 0.71}, "least": {"r²SCAN": -2.21, "HSE06": -2.2, "DD-PBE0": -2.87, "HISS": -2.81, "HSE06, relaxed": -2.2}, "most": {"r²SCAN": -0.44, "HSE06": -0.29, "DD-PBE0": -0.82, "HISS": -0.62, "HSE06, relaxed": -0.31}, "note": "Those that have it needn't be typical."}}